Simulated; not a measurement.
{"formula": "Ba2Rh3PdBi4", "space_group": "P-4m2", "property": "optical response and colour of a metal", "method": {"name": "r²SCAN+rVV10", "program": "dft", "known_error": "In our tests on 21 metals, its reflectance near 633 nm missed the measured one by 4 percentage points in the median, but by 19 to 28 in copper, TiN and AuAl₂, and in an earlier test by 38 in VN."}, "notes": ["The spectrum is that of independent particles, without local fields or spin–orbit coupling. The free electrons' damping isn't calculated, but taken as 0.1 eV. The transitions between bands are smeared by 0.1 eV, and their lifetimes, which would smooth peaks and dips, are left out.", "A reflectance is a flat surface's at normal incidence, and the colour is that of its mirror reflection in daylight. They and ε are means over polarisations. The film is free-standing and has that mean ε, and the sunlight is AM1.5G. The sphere is far smaller than the wavelength, and a value for a range is a mean over photon energy. The dip is the lowest clear local minimum from 390 to 750 nm, and its place is only rough.", "The lowest plasmon is taken as the first energy at which ε₁ rises through zero with an ε₂ under 2, or under 5 if that zero is sharp. The strongest peak of energy loss can lie far higher. Over 8 eV ε₁ often grazes zero, so the plasmon can be many eV wide, and another zero could have counted. Its energy hasn't been tested against measurement."], "values": {"unscreened_plasma_energy_of_free_electrons_eV": 3.77, "least_unscreened_plasma_energy_over_polarisations_eV": 2.34, "polarisation_of_plasmon_and_onset": "across c", "lowest_plasmon_eV": 10.75, "interband_onset_eV": null, "reflectance_percent": {"450 nm": 31, "550 nm": 42, "633 nm": 51, "650 nm": 52}, "permittivity_at_633_nm": {"ε1": -3.5, "ε2": 9.6}, "dip_in_reflectance": {"wavelength_nm": 440, "reflectance_percent": 31}, "interband_ε2": {"0.5 eV": 56, "0.75 eV": 46, "1 eV": 30, "1.25 eV": 22, "1.5 eV": 14, "2 eV": 9.1, "3 eV": 7.3, "5 eV": 7.6}, "plasmonic_quality_−ε1/ε2_at_633_nm": 0.37, "colour_CIELAB": {"L*": 71, "a*": 4, "b*": 13, "C*": 14}, "sunlight_absorbed_by_an_opaque_piece_percent": 44, "daylight_through_a_10_nm_film_percent": 48, "width_of_hyperbolic_range_eV": 0.0, "absorption_of_a_small_sphere_in_water_um2_per_um3": {"400 to 700 nm": 25, "700 to 1350 nm": 7.9}, "mean_interband_ε2_from_800_to_2500_nm": 33}, "structure": {"cell": {"a": 4.859, "c": 10.585}, "sites": [["Ba", "2g", 0, 0.5, 0.246], ["Rh", "1a", 0, 0, 0], ["Rh", "2g", 0, 0.5, 0.6213], ["Pd", "1b", 0.5, 0.5, 0], ["Bi", "1c", 0.5, 0.5, 0.5], ["Bi", "1d", 0, 0, 0.5], ["Bi", "2g", 0, 0.5, 0.8768]], "relaxed_in": "r²SCAN+rVV10", "starting_structure": "a calculated one from the Alexandria database"}, "ground_state": {"method": "r²SCAN+rVV10", "program": "dft", "energy_above_hull_meV_per_atom": 21, "magnetic_order": "none"}, "notes_on_the_results": {"notes": ["The free electrons' plasma energy is 3.77 eV (4.3 across c and 2.3 along c). The plasmon is given for light polarised across c, where the crystal conducts best. That polarisation's ε₁ first rises through zero at 2.24 eV, but with an ε₂ of 7.4 that is too damped to count as a plasmon. The lowest zero that is sharp, or has little loss, is the plasmon at 10.75 eV.", "Up to 8 eV, the mean ε₂ of the transitions between bands has a local peak of 9.4 at 4.6 eV. For light polarised across c, the ε₂ of the transitions between bands is already over 1 at 0.3 eV, the lowest energy that is looked at, so no onset is given. A clear window, in which it stays under 1 just above the plasmon, is looked for only where the plasmon lies under 5 eV.", "At 633 nm, by axis, ε is −2.1 + 9.3i across c and −6.3 + 10i along c. Depending on the polarisation, it reflects 47% across c and 59% along c, a contrast of 12 points.", "Between 0.5 and 5 eV, a small sphere of it in water absorbs with its most prominent peak at 2.56 eV, where its cross-section for each volume is 31 μm² per μm³ and ε is −1.7 + 4.5i for the polarisation that absorbs most. By 5 eV that cross-section has risen further, to 58. The sphere's plasmon needs ε₁ near −3.5 and a small ε₂.", "From 5.25 eV to 6.57 eV, ε₁ is negative for one polarisation and positive for another, and that is the widest of several such stretches. But to count as hyperbolic it has to be larger in size than ε₂ in both, and no such range is 0.05 eV wide. Within that stretch it comes nearest at 5.92 eV, where ε is −0.77 + 6.3i across c and 1.8 + 6.0i along c."]}, "run_times": {"this_property": ["r²SCAN+rVV10 single point with independent-particle optics (10 atoms, 256 k-points, 128-point k-mesh for the optics, 178 bands, k·p interpolation between the k-points): 2.8 min on 4 vCPUs (AMD EPYC)."]}}